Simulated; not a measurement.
{"formula": "LaBi3S6", "space_group": "P2_1/m", "property": "phonon spectrum", "method": {"name": "harmonic phonons by finite displacements in r²SCAN+rVV10", "program": "The DFT code for the forces and phonopy 4.13 for the interpolation, with our own scripts for the force constants and sums", "known_error": "In our tests of r²SCAN on insulators without moments, the highest optical frequency at Γ, without any longitudinal shift, was typically 1.3% from the measured one (91 crystals) and the entropy at 298 K 1.2% (62), with nine in ten within about 6 and 4%, but one soft polar mode was 30% too low."}, "notes": ["The force constants are from frozen waves at 8 distinct wavevectors, on a superlattice that is at least 8 Å across.", "The LO–TO splitting is from Born charges and ε∞ found by perturbation theory with r²SCAN.", "The optical frequencies at Γ are without the shift of the longitudinal modes.", "The sums over the modes are given whether or not the crystal survives to each temperature, and leave out anharmonicity and thermal expansion.", "An instability between the calculated wavevectors could be missed, as could a weak one to a uniform strain.", "The Debye temperature is that of a Debye spectrum with the same mean frequency, and can lie far from the usual one, which rests on the sound waves.", "The dispersion's lines are in the reciprocal axes of the conventional cell, and run from Γ up to the wave that doubles the primitive cell. A point with * is interpolated, which is least sure for the lowest branches, and can make a real mode imaginary. At ζ = 0 the longitudinal modes have their shift for that direction. On a superlattice under 10 Å across, a low mode with * can be off by half or more, as one was in our test of HfVGe. Here the interpolation may well make the lowest modes too soft.", "Wavevectors q are in the reciprocal axes of the conventional cell.", "The vibrations are calculated without spin–orbit coupling, which can shift them with such heavy atoms.", "The remaining notes are on the crystal's structure and ground state.", "Without spin–orbit coupling, the gap in r²SCAN+rVV10 of a compound of Pb, Bi or Po can be far wider than the real one, as it is in PbTe and Bi₂Te₃.", "With spin–orbit coupling a gap in r²SCAN+rVV10 is usually too narrow, so it needn't be nearer the real one than the gap without."], "caution": "Some of these results are doubtful; see the notes after them.", "values": {"has_imaginary_modes": false, "highest_frequency_cm-1": 306, "optical_frequencies_at_gamma_cm-1": [28, 32, 41, 41, 44, 44, 46, 49, 52, 53, 64, 66, 70, 79, 82, 94, 98, 104, 111, 117, 123, 125, 141, 151, 151, 155, 157, 171, 172, 175, 175, 176, 184, 193, 195, 201, 206, 206, 216, 217, 218, 219, 221, 223, 232, 237, 238, 244, 248, 265, 266, 273, 283, 284, 290, 301, 301], "highest_longitudinal_frequency_at_gamma_cm-1": 305, "frequencies_at_zone_boundary_cm-1": {"q = (0, 0, 1/2)": [18, 19, 24, 30, 32, 38, 41, 42, 43, 44, 46, 52, 54, 62, 66, 74, 76, 79, 91, 102, 108, 113, 118, 122, 144, 144, 149, 149, 153, 157, 163, 170, 174, 177, 177, 188, 188, 196, 206, 208, 210, 213, 214, 218, 221, 233, 237, 238, 239, 240, 249, 257, 269, 271, 280, 285, 286, 288, 301, 301], "q = (1/2, 0, 0)": [20, 25, 28, 28, 28, 39, 40, 43, 47, 49, 51, 52, 59, 63, 64, 75, 77, 78, 82, 98, 107, 111, 115, 128, 143, 144, 145, 148, 156, 160, 168, 172, 174, 178, 178, 184, 192, 207, 207, 208, 210, 216, 220, 220, 221, 226, 229, 236, 239, 243, 249, 258, 264, 270, 281, 282, 287, 294, 301, 304], "q = (1/2, 0, 1/2)": [24, 28, 29, 30, 32, 37, 40, 41, 44, 46, 47, 47, 64, 71, 74, 75, 76, 78, 85, 87, 100, 114, 118, 130, 132, 145, 145, 145, 152, 156, 168, 171, 173, 176, 180, 180, 185, 200, 209, 210, 212, 215, 216, 218, 221, 235, 236, 239, 242, 245, 247, 250, 268, 271, 280, 281, 289, 292, 298, 304], "q = (1/2, 1/2, 0)": [37, 37, 50, 50, 52, 52, 56, 56, 59, 59, 66, 66, 79, 79, 83, 83, 96, 96, 102, 102, 107, 107, 126, 126, 146, 146, 152, 152, 162, 162, 167, 167, 177, 177, 179, 179, 193, 193, 205, 205, 209, 209, 218, 218, 219, 219, 229, 229, 236, 236, 245, 245, 252, 252, 265, 265, 274, 274, 285, 285], "q = (1/2, 1/2, 1/2)": [37, 37, 49, 49, 52, 52, 55, 55, 58, 58, 69, 69, 80, 80, 83, 83, 93, 93, 102, 102, 106, 106, 130, 130, 146, 146, 153, 153, 163, 163, 164, 164, 176, 176, 181, 181, 196, 196, 204, 204, 207, 207, 213, 213, 220, 220, 229, 229, 236, 236, 246, 246, 253, 253, 263, 263, 276, 276, 284, 284], "q = (0, 1/2, 1/2)": [38, 38, 49, 49, 54, 54, 56, 56, 61, 61, 64, 64, 79, 79, 83, 83, 92, 92, 104, 104, 107, 107, 136, 136, 146, 146, 150, 150, 161, 161, 173, 173, 175, 175, 178, 178, 190, 190, 201, 201, 207, 207, 216, 216, 220, 220, 232, 232, 238, 238, 243, 243, 254, 254, 264, 264, 274, 274, 285, 285], "q = (0, 1/2, 0)": [38, 38, 50, 50, 52, 52, 54, 54, 57, 57, 71, 71, 78, 78, 83, 83, 92, 92, 102, 102, 111, 111, 138, 138, 144, 144, 148, 148, 161, 161, 171, 171, 172, 172, 181, 181, 190, 190, 200, 200, 212, 212, 217, 217, 221, 221, 228, 228, 242, 242, 242, 242, 254, 254, 265, 265, 273, 273, 285, 285]}, "dispersion_cm-1": {"(ζ, 0, 0)": {"ζ = 0": [0, 0, 0, 28, 32, 41, 42, 44, 44, 46, 49, 52, 56, 64, 66, 70, 79, 82, 94, 98, 105, 113, 117, 123, 141, 145, 151, 151, 155, 157, 171, 173, 175, 176, 184, 185, 194, 201, 206, 206, 215, 216, 218, 219, 220, 221, 232, 237, 238, 244, 246, 257, 266, 269, 282, 283, 289, 290, 301, 305], "ζ = 1/4*": [12, 15, 27, 28, 31, 35, 41, 43, 44, 46, 48, 55, 60, 64, 66, 71, 78, 80, 88, 98, 105, 114, 116, 126, 142, 144, 148, 148, 157, 158, 170, 173, 175, 177, 181, 185, 192, 203, 207, 208, 213, 216, 219, 219, 221, 224, 229, 236, 239, 243, 247, 257, 265, 269, 282, 283, 287, 293, 301, 304], "ζ = 1/2": [20, 25, 28, 28, 28, 39, 40, 43, 47, 49, 51, 52, 59, 63, 64, 75, 77, 78, 82, 98, 107, 111, 115, 128, 143, 144, 145, 148, 156, 160, 168, 172, 174, 178, 178, 184, 192, 207, 207, 208, 210, 216, 220, 220, 221, 226, 229, 236, 239, 243, 249, 258, 264, 270, 281, 282, 287, 294, 301, 304]}, "(0, ζ, 0)": {"ζ = 0": [0, 0, 0, 29, 32, 41, 41, 44, 44, 46, 49, 52, 53, 65, 70, 72, 79, 82, 94, 98, 104, 111, 117, 123, 125, 144, 151, 151, 157, 170, 172, 175, 175, 176, 184, 193, 195, 201, 206, 206, 215, 217, 218, 219, 221, 223, 232, 232, 237, 244, 248, 265, 266, 273, 280, 283, 284, 290, 301, 301], "ζ = 1/4*": [10, 33, 35, 41, 48, 51, 52, 61, 61, 63, 69, 75, 75, 78, 78, 79, 90, 96, 97, 103, 104, 109, 118, 121, 139, 148, 156, 159, 172, 174, 178, 181, 186, 191, 193, 194, 196, 198, 200, 202, 202, 207, 212, 215, 218, 223, 227, 228, 232, 243, 244, 248, 254, 258, 267, 272, 274, 277, 286, 289], "ζ = 1/2": [38, 38, 50, 50, 52, 52, 54, 54, 57, 57, 71, 71, 78, 78, 83, 83, 92, 92, 102, 102, 111, 111, 138, 138, 144, 144, 148, 148, 161, 161, 171, 171, 172, 172, 181, 181, 190, 190, 200, 200, 212, 212, 217, 217, 221, 221, 228, 228, 242, 242, 242, 242, 254, 254, 265, 265, 273, 273, 285, 285]}, "(0, 0, ζ)": {"ζ = 0": [0, 0, 0, 28, 32, 41, 44, 44, 44, 46, 49, 52, 55, 64, 70, 70, 79, 82, 94, 98, 105, 112, 117, 123, 132, 141, 151, 151, 155, 157, 171, 173, 175, 176, 180, 184, 193, 201, 206, 206, 213, 216, 218, 219, 221, 222, 232, 237, 238, 244, 247, 262, 266, 271, 279, 283, 288, 290, 301, 302], "ζ = 1/4*": [10, 11, 23, 27, 32, 38, 41, 43, 44, 46, 48, 49, 60, 63, 67, 69, 79, 82, 90, 102, 107, 111, 118, 123, 137, 142, 150, 150, 154, 156, 170, 172, 175, 175, 176, 185, 194, 196, 207, 208, 209, 214, 215, 218, 221, 230, 234, 237, 238, 242, 249, 259, 268, 271, 280, 284, 287, 289, 301, 302], "ζ = 1/2": [18, 19, 24, 30, 32, 38, 41, 42, 43, 44, 46, 52, 54, 62, 66, 74, 76, 79, 91, 102, 108, 113, 118, 122, 144, 144, 149, 149, 153, 157, 163, 170, 174, 177, 177, 188, 188, 196, 206, 208, 210, 213, 214, 218, 221, 233, 237, 238, 239, 240, 249, 257, 269, 271, 280, 285, 286, 288, 301, 301]}}, "density_of_states": {"bin_width_cm-1": 20, "percent_of_modes": [1, 5, 10, 8, 8, 6, 3, 6, 8, 8, 12, 7, 7, 6, 5, 0]}, "mean_frequency_cm-1": 157, "mean_frequency_by_element_cm-1": {"La": 109, "Bi": 76, "S": 206}, "debye_temperature_of_the_mean_frequency_K": 302, "widest_gap_cm-1": 0, "zero_point_energy_meV_per_atom": 29.3, "vibrational_free_energy_meV_per_atom": {"50 K": 28, "100 K": 23, "200 K": 0, "298 K": -33, "600 K": -178, "1000 K": -430}, "vibrational_entropy_J_per_K_mol_atoms": {"50 K": 5.9, "100 K": 14.4, "200 K": 28.0, "298 K": 37.1, "600 K": 54.0, "1000 K": 66.6}, "isochoric_heat_capacity_J_per_K_mol_atoms": {"50 K": 8.6, "100 K": 16.3, "200 K": 22.0, "298 K": 23.5, "600 K": 24.6, "1000 K": 24.8}, "isochoric_specific_heat_at_298_K_J_per_g_K": 0.246, "mean_on_site_force_constant_N_per_m": {"La": 112, "Bi": 101, "S": 86}, "rms_displacement_along_one_axis_at_298_K_Å": null, "rms_displacement_along_one_axis_at_0_K_Å": null, "rms_displacement_by_axis_at_298_K_Å": null}, "structure": {"cell": {"a": 11.668, "b": 4.03, "c": 11.524, "beta": 106.64}, "sites": [["La", "2e", 0.1902, 0.25, 0.0418], ["Bi", "2e", 0.3346, 0.25, 0.4365], ["Bi", "2e", 0.5932, 0.25, 0.1546], ["Bi", "2e", 0.9818, 0.25, 0.6888], ["S", "2e", 0.1168, 0.25, 0.4721], ["S", "2e", 0.2521, 0.25, 0.8032], ["S", "2e", 0.5823, 0.25, 0.4063], ["S", "2e", 0.6097, 0.25, 0.9276], ["S", "2e", 0.7804, 0.25, 0.7535], ["S", "2e", 0.9628, 0.25, 0.1131]], "relaxed_in": "r²SCAN+rVV10", "starting_structure": "a calculated one from the Open Quantum Materials Database"}, "ground_state": {"method": "r²SCAN+rVV10", "program": "dft", "energy_above_hull_meV_per_atom": 3, "magnetic_order": "none"}, "notes_on_the_results": {"notes": ["No mode is imaginary at the wavevectors that were calculated. Between them the interpolation dips to 12i cm⁻¹ in a few modes, which is probably its own error. Calculated directly at q = (0, 1/6, 0), where it gave 12i, the lowest mode is 24 cm⁻¹.", "The zone's boundary is listed only where a wave doubles the cell. The softest mode there has 63% of its kinetic energy on Bi, 20% on S and 17% on La, and moves the atoms mostly along b.", "The spectrum has no gap wider than 6 cm⁻¹.", "The displacements are unsettled and may be far off, and the sums at 50 to 200 K are less sure than the rest, since they rest on the longest waves, which the interpolation makes too soft."]}, "run_times": {"this_property": ["r²SCAN+rVV10 single point, 177 runs: from 13 s (20 atoms, 64 k-points) to 6.0 min (120 atoms, 8 k-points) on 16 vCPUs, summing to 3.5 h.", "r²SCAN DFPT permittivity and Born charges with their ground state (20 atoms, 36 k-points, further k-points of its own for the field's response): 58 s on 16 vCPUs (AMD EPYC).", "phonopy, phonon spectrum and thermal properties from given force constants (20 atoms): 7 s on 4 vCPUs (AMD EPYC).", "phonopy, phonon density of states from given force constants (20 atoms): 3 s on 4 vCPUs (AMD EPYC).", "phonopy, phonon dispersion from given force constants (20 atoms): 1 s on 4 vCPUs (AMD EPYC).", "Together these used 56 vCPU-hours."]}}